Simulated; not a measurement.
{"material": "Al0.67Sc0.33N with Mg on 4.17% of the cation sites and Hf on 4.17% of the cation sites, stress-free", "series": ["Wurtzites with 2 Mg on cation sites and 2 Hf on cation sites, in a cell of 48 formula units, stress-free: the host changes", "Al0.67Sc0.33N with 2 Mg on cation sites and 2 X on cation sites, in a cell of 48 formula units, stress-free: the element X changes", "Al0.67Sc0.33N with n Mg on cation sites and n Hf on cation sites, in a cell of 48 formula units, stress-free: the number n changes", "Al0.67Sc0.33N with 2 X on cation sites and 2 Hf on cation sites, in a cell of 48 formula units, stress-free: the element X changes"], "method": "Plane-wave PAW DFT in our DFT code, with static nuclei, in a neutral periodic cell of 48 formula units, Al28Sc16Hf2Mg2N48. Structures were searched with the learned potential PET-MAD, which also proposed the steps, and relaxed on r²SCAN+rVV10's forces at the k-point (¼, ¼, ¼). Values in r²SCAN, PBEsol and LDA are each relaxed again in that functional, on its own lattice, and HSE06's are single points on the r²SCAN+rVV10 structures. Energies, gaps and charges are taken on four k-points that include Γ, after a search for lower electronic states, which also tries spin in the main method, and in the others if the gap is narrow. A gap is between the last filled and the first empty level there, a defect's included. The smooth cutoff is centred at 570 eV, or 510 eV in HSE06. The cell's size and c/a are free, and it keeps its hexagonal or cubic shape. The cations are in one fixed quasi-random arrangement. Coordinations are Hoppe's effective ones, with their weighted bond lengths. The layered structure is the wurtzite's own cell, relaxed with each column's mean buckling held at zero, so it needn't be a minimum. Rock salt and zinc blende have a quasi-random arrangement of their own. Two cells' levels are lined up by the mean electrostatic potential at their N atoms. There is no vibrational, surface or interface energy.", "known_errors": ["The checks against measurements give mean differences, for r²SCAN+rVV10 unless another method is named. Our marks were set beforehand. A value's is in brackets, and changes between compositions or stresses have to be within 50% of their size, with 80% going the right way.", "The lattice constant a, against AlScN and GaScN films: 0.8% off on 13 values (mark 1%); the changes are 31% off; 9 of 9 go the right way. This met our marks.", "The ratio c/a, against AlScN, AlBN, GaScN and ZnMgO films: 0.9% off on 20 values (mark 1.5%); the changes are 33% off; 12 of 12 go the right way. This met our marks.", "The HSE06 gap, against AlScN, AlBN, AlYN and ZnMgO films: 12% off on 13 values (mark 10%); the changes are 39% off; 7 of 8 go the right way. This missed our marks.", "The dopant's share past which rock salt is lower than wurtzite, against where it first appears in films: 33% off on 4 values (mark 25%). This missed our marks. It's 49% against 35 to 40% in AlScN, 37% against 58% in ZnMgO, and 19% against 30% in AlCrN.", "Other dopants weren't checked, nor the effects of vacancies or strain.", "VASP's r²SCAN+rVV10 differs by 1% on 7 energies (of 339 meV per formula unit on average).", "In undoped crystals, on 33 energies (of 350 meV per formula unit on average), the differences from the RPA are 3% for r²SCAN+rVV10, 5% for r²SCAN, 9% for PBEsol, 6% for LDA and 4% for HSE06.", "A doped cell's stress-free phases are searched twice, the second time harder. So a lower form may remain.", "Another quasi-random arrangement of the dopants changed 36 energies between phases by 5% on average, and 27 meV per formula unit at most."], "energy_over_the_wurtzite_phase_meV_per_formula_unit": {"layered hexagonal (held flat)": {"r²SCAN+rVV10": 45.8, "r²SCAN": 56.1, "PBEsol": 15.6, "LDA": 6.2, "HSE06": 44.6, "methods_agree_on_the_sign": "yes"}, "rock salt": {"r²SCAN+rVV10": 63.7, "r²SCAN": 109.9, "PBEsol": -3.4, "LDA": -26.9, "HSE06": 74.7, "methods_agree_on_the_sign": "no"}, "zinc blende": {"r²SCAN+rVV10": 121.6, "r²SCAN": 119.6, "PBEsol": 116.7, "LDA": 122.2, "HSE06": 125.0, "methods_agree_on_the_sign": "yes"}}, "lowest_of_these": {"r²SCAN+rVV10": "wurtzite", "r²SCAN": "wurtzite", "PBEsol": "rock salt", "LDA": "rock salt", "HSE06": "wurtzite"}, "changes": {"from": "AlN with Sc on 33.3% of the cation sites, stress-free", "the layered hexagonal (held flat) phase's energy over the wurtzite phase's, in meV per formula unit": {"r²SCAN+rVV10": -29.8, "r²SCAN": -30.2, "PBEsol": -25.1, "LDA": -24.8, "HSE06": -29.5, "methods_agree_on_the_sign": "yes"}, "the rock salt phase's energy over the wurtzite phase's, in meV per formula unit": {"r²SCAN+rVV10": -38.2, "r²SCAN": -37.5, "PBEsol": -29.8, "LDA": -30.2, "HSE06": -34.3, "methods_agree_on_the_sign": "yes"}, "the zinc blende phase's energy over the wurtzite phase's, in meV per formula unit": {"r²SCAN+rVV10": 18.0, "r²SCAN": 17.5, "PBEsol": 17.8, "LDA": 19.0, "HSE06": 18.1, "methods_agree_on_the_sign": "yes"}, "the wurtzite phase's gap, in eV": {"r²SCAN+rVV10": -0.27, "r²SCAN": -0.29, "PBEsol": -0.21, "LDA": -0.2, "HSE06": -0.33, "methods_agree_on_the_sign": "yes"}, "the wurtzite phase's last filled and first empty levels, in eV": {"HSE06": [0.18, -0.15]}}, "phases": {"wurtzite": {"search": "PET-MAD relaxed 51 starts, of which 51 kept this phase, and r²SCAN+rVV10 refined 2.", "r²SCAN+rVV10": {"a_A": 3.298, "c_A": 4.994, "c_over_a": 1.514, "mean_u": 0.3983, "least_and_most_buckling_of_a_column_A": [0.33, 0.62], "volume_per_cation_site_A3": 23.52, "by_element": {"Al": {"coordination": 4.0, "bond_A": 1.909, "bader_charge_e": 2.49}, "Sc": {"coordination": 4.0, "bond_A": 2.078, "bader_charge_e": 1.88}, "Hf": {"coordination": 4.0, "bond_A": 2.054, "bader_charge_e": 2.32}, "Mg": {"coordination": 4.0, "bond_A": 2.062, "bader_charge_e": 1.69}, "N": {"coordination": 3.8, "bond_A": 1.961, "bader_charge_e": -2.25}}}, "r²SCAN": {"a_A": 3.299, "c_A": 5.017}, "PBEsol": {"a_A": 3.307, "c_A": 4.961}, "LDA": {"a_A": 3.286, "c_A": 4.894}, "gap_eV": {"r²SCAN+rVV10": 3.43, "r²SCAN": 3.46, "PBEsol": 2.98, "LDA": 2.94, "HSE06": 4.25}}, "layered hexagonal (held flat)": {"r²SCAN+rVV10": {"a_A": 3.46, "c_A": 4.314, "c_over_a": 1.247, "mean_u": 0.5, "least_and_most_buckling_of_a_column_A": [0.0, 0.0], "volume_per_cation_site_A3": 22.36, "by_element": {"Al": {"coordination": 4.5, "bond_A": 1.981, "bader_charge_e": 2.51}, "Sc": {"coordination": 4.8, "bond_A": 2.115, "bader_charge_e": 1.88}, "Hf": {"coordination": 4.9, "bond_A": 2.091, "bader_charge_e": 2.35}, "Mg": {"coordination": 4.6, "bond_A": 2.123, "bader_charge_e": 1.7}, "N": {"coordination": 4.6, "bond_A": 2.029, "bader_charge_e": -2.26}}}, "r²SCAN": {"a_A": 3.465, "c_A": 4.321}, "PBEsol": {"a_A": 3.464, "c_A": 4.302}, "LDA": {"a_A": 3.436, "c_A": 4.263}, "gap_eV": {"r²SCAN+rVV10": 1.76, "r²SCAN": 1.78, "PBEsol": 1.36, "LDA": 1.3, "HSE06": 2.55}, "last_filled_and_first_empty_levels'_shifts_from_the_wurtzite_phase_eV": {"HSE06": [1.13, -0.56]}}, "rock salt": {"search": "PET-MAD relaxed 51 starts, of which 51 kept this phase, and r²SCAN+rVV10 refined 2.", "r²SCAN+rVV10": {"a_A": 4.249, "volume_per_cation_site_A3": 19.18, "by_element": {"Al": {"coordination": 5.8, "bond_A": 2.08, "bader_charge_e": 2.52}, "Sc": {"coordination": 5.9, "bond_A": 2.17, "bader_charge_e": 1.89}, "Mg": {"coordination": 5.8, "bond_A": 2.177, "bader_charge_e": 1.71}, "Hf": {"coordination": 5.9, "bond_A": 2.15, "bader_charge_e": 2.41}, "N": {"coordination": 5.8, "bond_A": 2.112, "bader_charge_e": -2.27}}}, "r²SCAN": {"a_A": 4.255}, "PBEsol": {"a_A": 4.246}, "LDA": {"a_A": 4.211}, "gap_eV": {"r²SCAN+rVV10": 1.59, "r²SCAN": 1.62, "PBEsol": 1.12, "LDA": 1.05, "HSE06": 2.36}, "last_filled_and_first_empty_levels'_shifts_from_the_wurtzite_phase_eV": {"HSE06": [1.01, -0.87]}}, "zinc blende": {"search": "PET-MAD relaxed 51 starts, of which 51 kept this phase, and r²SCAN+rVV10 refined 2.", "r²SCAN+rVV10": {"a_A": 4.568, "volume_per_cation_site_A3": 23.82, "by_element": {"Al": {"coordination": 4.0, "bond_A": 1.915, "bader_charge_e": 2.48}, "Sc": {"coordination": 4.0, "bond_A": 2.075, "bader_charge_e": 1.86}, "Mg": {"coordination": 4.0, "bond_A": 2.072, "bader_charge_e": 1.69}, "Hf": {"coordination": 4.0, "bond_A": 2.042, "bader_charge_e": 2.29}, "N": {"coordination": 3.8, "bond_A": 1.963, "bader_charge_e": -2.23}}}, "r²SCAN": {"a_A": 4.574}, "PBEsol": {"a_A": 4.568}, "LDA": {"a_A": 4.53}, "gap_eV": {"r²SCAN+rVV10": 2.93, "r²SCAN": 2.97, "PBEsol": 2.5, "LDA": 2.52, "HSE06": 3.64}, "last_filled_and_first_empty_levels'_shifts_from_the_wurtzite_phase_eV": {"HSE06": [0.09, -0.52]}}}, "r²SCAN+rVV10_structure_of_the_wurtzite_phase": {"cell_A": [[9.894, 0.0, 0.0], [0.0, 11.425, 0.0], [0.0, 0.0, 9.988]], "fractional_positions": {"Al": "0.9988 0.0073 0.0030; 0.1654 0.2407 0.0058; 0.9969 0.1583 0.2513; 0.9933 0.0040 0.5028; 0.1544 0.2474 0.4994; 0.9950 0.1575 0.7552; 0.1579 0.9250 0.2554; 0.9928 0.5014 0.5018; 0.9950 0.6770 0.7463; 0.1606 0.9210 0.7510; 0.3344 0.1686 0.2628; 0.5080 0.4078 0.2606; 0.5111 0.2477 0.5005; 0.3408 0.4964 0.0149; 0.5024 0.7517 0.0002; 0.5099 0.9211 0.2581; 0.5136 0.7535 0.5042; 0.5036 0.9141 0.7467; 0.8353 0.2418 0.0022; 0.6683 0.1606 0.2571; 0.6731 0.9975 0.5041; 0.8329 0.2395 0.5025; 0.6725 0.1578 0.7496; 0.8342 0.9217 0.2570; 0.6704 0.5063 0.5015; 0.8302 0.7523 0.5073; 0.6694 0.6773 0.7549; 0.8375 0.9216 0.7472", "Sc": "0.1609 0.4073 0.2456; 0.9941 0.4981 0.9981; 0.1618 0.7561 0.9977; 0.1591 0.7549 0.4934; 0.3311 0.9992 0.0066; 0.5009 0.2515 0.0005; 0.3359 0.9974 0.4820; 0.3335 0.1597 0.7343; 0.5034 0.4171 0.7419; 0.3388 0.6758 0.2391; 0.3363 0.4989 0.4795; 0.3386 0.6739 0.7485; 0.6687 0.9984 0.9952; 0.8276 0.4073 0.2571; 0.8331 0.7592 0.9920; 0.6690 0.6705 0.2447", "Hf": "0.1662 0.4132 0.7501; 0.8293 0.4102 0.7361", "Mg": "0.9932 0.6734 0.2555; 0.6609 0.5009 0.9989", "N": "0.9967 0.0015 0.1945; 0.1653 0.2289 0.1965; 0.9947 0.1651 0.4424; 0.1474 0.4105 0.4588; 0.9997 0.0017 0.6922; 0.1465 0.2430 0.6898; 0.0010 0.1687 0.9457; 0.1787 0.4077 0.9603; 0.9928 0.4997 0.2002; 0.1650 0.7673 0.2074; 0.9835 0.6604 0.4641; 0.1478 0.9292 0.4426; 0.9991 0.5107 0.7014; 0.1562 0.7594 0.7081; 0.9981 0.6652 0.9336; 0.1537 0.9303 0.9406; 0.3371 0.0034 0.2270; 0.5019 0.2442 0.2141; 0.3319 0.1841 0.4576; 0.5195 0.4098 0.4555; 0.3333 0.9829 0.6951; 0.5184 0.2403 0.6915; 0.3235 0.1694 0.9425; 0.4872 0.4199 0.9440; 0.3459 0.4885 0.2130; 0.5043 0.7708 0.1875; 0.3488 0.6788 0.4539; 0.5212 0.9115 0.4465; 0.3288 0.5005 0.6878; 0.5159 0.7573 0.6924; 0.3415 0.6589 0.9672; 0.4955 0.9068 0.9350; 0.6686 0.0027 0.2056; 0.8327 0.2317 0.1934; 0.6706 0.1614 0.4482; 0.8314 0.4101 0.4766; 0.6686 0.9973 0.6977; 0.8349 0.2304 0.6912; 0.6775 0.1701 0.9373; 0.8298 0.3987 0.9395; 0.6574 0.4916 0.2059; 0.8320 0.7692 0.1962; 0.6711 0.6680 0.4555; 0.8351 0.9182 0.4512; 0.6713 0.5182 0.6939; 0.8323 0.7580 0.7017; 0.6570 0.6740 0.9431; 0.8480 0.9319 0.9337"}}, "run_times": ["one phase's search with PET-MAD, and its r²SCAN+rVV10 relaxations in our DFT code, 6 runs (96 atoms): 110 to 195 s each on 8 vCPUs (AMD EPYC 9755, Intel Xeon).", "one route's r²SCAN+rVV10 relaxations and elastic bands in our DFT code, with starts and steps from PET-MAD (96 atoms): 784 s on 8 vCPUs (AMD EPYC 9755).", "r²SCAN+rVV10 single points in our DFT code, with a search for lower electronic states and Bader charges (96 atoms): 762 s on 8 vCPUs (AMD EPYC 9755).", "the phases, bands and saddle relaxed again in r²SCAN, in our DFT code, with steps from PET-MAD (96 atoms): 710 s on 8 vCPUs (AMD EPYC 9755).", "r²SCAN single points in our DFT code, with a search for lower electronic states (96 atoms): 282 s on 8 vCPUs (AMD EPYC 9755).", "the phases, bands and saddle relaxed again in PBEsol, in our DFT code, with steps from PET-MAD (96 atoms): 799 s on 8 vCPUs (AMD EPYC 9755).", "PBEsol single points in our DFT code, with a search for lower electronic states (96 atoms): 67 s on 8 vCPUs (AMD EPYC 9755).", "the phases, bands and saddle relaxed again in LDA, in our DFT code, with steps from PET-MAD (96 atoms): 1,220 s on 8 vCPUs (AMD EPYC 9755).", "LDA single points in our DFT code, with a search for lower electronic states (96 atoms): 81 s on 8 vCPUs (AMD EPYC 9755).", "HSE06 single points in our DFT code, with a search for lower electronic states (96 atoms): 42 s on one H100."]}